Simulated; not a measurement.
{"formula": "Sr2PdGa3Al4", "space_group": "P-4m2", "property": "plasma frequency and Fermi velocity", "method": {"name": "r²SCAN", "program": "The DFT code and BoltzTraP2 26.3.1", "known_error": "In our tests on 28 metals, its plasma frequencies missed the measured ones by 13% in the median and were mostly too high, most of all in the magnets Fe and FeSn, at 1.7 and 2.6 times the measured."}, "notes": ["BoltzTraP2 interpolated the bands from 1632 irreducible k-points. The sums over the Fermi surface are at 300 K, without spin–orbit coupling. The plasma frequency is Drude's, unscreened. All electrons are taken to have one mean free path λ, which isn't calculated. Correlations that make electrons heavier are left out."], "structure": {"cell": {"a": 4.343, "c": 10.988}, "sites": [["Sr", "2g", 0, 0.5, 0.2454], ["Pd", "1a", 0, 0, 0], ["Ga", "1b", 0.5, 0.5, 0], ["Ga", "2g", 0, 0.5, 0.6396], ["Al", "1c", 0.5, 0.5, 0.5], ["Al", "1d", 0, 0, 0.5], ["Al", "2g", 0, 0.5, 0.8781]], "relaxed_in": "r²SCAN", "starting_structure": "a calculated one from the Alexandria database"}, "values": {"plasma_frequency_eV": 4.47, "rms_fermi_velocity_1e5_m_per_s": 7.16, "resistivity_times_mean_free_path_1e-16_ohm_m2": 18.8, "lowest_plasma_frequency_eV": 2.72, "highest_plasma_frequency_eV": 5.13, "resistivity_times_mean_free_path_along_best_axis_1e-16_ohm_m2": 14.5, "resistivity_times_mean_free_path_along_worst_axis_1e-16_ohm_m2": 47.1}, "ground_state": {"method": "r²SCAN", "program": "dft", "energy_above_hull_meV_per_atom": 56, "magnetic_order": "none"}, "notes_on_the_results": {"notes": ["The plasma frequency is 5.13 eV in the ab plane and 2.72 along c, with a root mean square of 4.47. On their own k-mesh, these sums have 0.31 states per eV and atom at the Fermi level.", "The resistivity times λ is 14.5 × 10⁻¹⁶ Ω m² in the ab plane and 47.1 along c, with a harmonic mean of 18.8."]}, "run_times": {"this_property": ["r²SCAN single point with band energies (10 atoms, 256 k-points, bands at 50 k-points): 26 s on 4 vCPUs (AMD EPYC).", "r²SCAN single point with band energies, 8 runs (10 atoms, 256 k-points): from 10 s (bands at 105 k-points) to 46 s (bands at 1,632 k-points) on 16 vCPUs (AMD EPYC), summing to 2.6 min.", "BoltzTraP2, band interpolation and Boltzmann transport, 5 runs (10 atoms, 5 bands): from 7 s (50 irreducible k-points) to 29 s (1,632 irreducible k-points) on 4 vCPUs (AMD EPYC), summing to 61 s.", "Together these used 47 vCPU-minutes."]}}